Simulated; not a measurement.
{"subject": "A step of wet etching: the Si–H bond of Si(GeH₃)F₂–H, attacked in water by peracetic acid, as an oxidant, with 3 further water molecules", "context": "The cluster is a free molecule that stands for one site of SiGe, with no lattice to hold it. The etchant is met in mixtures of HF, H₂O₂ and acetic acid. Clusters and etchants are crossed systematically, so this needn't be a workable etch, and one step's rate isn't a film's etch rate.", "cluster_smiles": "F[Si:1](F)([GeH3])[H:2]", "etchant_smiles": "[OH:3][O:4]C(C)=O", "numbered_atoms": "1 is the centre, 2 leaves it, and 3 or an atom like it attacks, and parts from 4. Protons on N, O, S and halogens are free to move, so the names are of the starting forms.", "total_charge": 0, "method": {"search": "A learned potential (OrbMol-v2), with a correction for the solvent that we fitted to DFT, searched at random for the complexes, intermediates and saddles, with protons passing directly or by way of the other molecules. It kept only paths on which the named etchant breaks the named bond, though a water may bind the centre too, and which leave the cluster's other bonds whole. So an attack by another of the molecules, on another bond or on a capping group may be faster. Most of that search ran on a quicker network that we taught to copy the potential, which then refined the lowest. All structures are closed shells, so no path by way of radicals, or of the solid's own electrons and holes, was searched.", "structures_and_vibrations": "B3LYP-D4 in PySCF, in a C-PCM continuum of water with SMD's radii (but at least 2 Å for metals), then converged the lowest candidates, followed each saddle downhill to both its ends by relaxations in short steps, and gave the vibrations, by differences of its forces. Its basis is def2-SVP on H to F, and def2-TZVP on heavier atoms without the main groups' f functions, with diffuse functions on N, chalcogens and halogens. Every structure, vibration and energy here is from DFT or beyond. ", "energies": "Final energies are single points by PySCF, in the def2-TZVPD basis with density fitting, in SMD's continuum of water at 25 °C, with SMD18's radii for Br and I and at least 2 Å for each metal. Elements past Kr have def2's scalar-relativistic core potentials, and there is no other relativity, no spin–orbit coupling and no counterpoise correction. The second continuum is C-PCM, with 1.2 times the van der Waals radii (1.32 Å for H, and at least 2.4 Å for metals) and no surface tensions. The values in a vacuum are on the same structures. There most ions with two or more negative charges don't bind their last electrons, which only the basis holds in. CCSD(T) is a composite estimate of its basis limit in a vacuum, with ωB97M-V's solvation energy added: Hartree–Fock in quadruple zeta, MP2's correlation extrapolated from triple and quadruple zeta (both by PySCF), and Psi4's DLPNO-CCSD(T) less its local MP2 in triple zeta, with its normal cut-offs, but for a tight one on pairs and looser ones on triples. The bases are jun-cc-pV(n+d)Z for H, B to F and Al to Cl, cc-pwCVnZ for the d block, and aug-cc-pwCVnZ less its highest diffuse shell for the heavier p block, with core potentials from Cu on. The d block's outer cores and the heavier p block's d shells are correlated, and other cores are frozen. On 14 small reactions of ours, the local approximation was 0.014 eV (0.6% of their mean size) from canonical CCSD(T) on average, and at most 0.04 eV (3%), and bound every complex a little too weakly.", "charges_and_bond_orders": "Charges, Wiberg's bond orders (both in intrinsic atomic orbitals) and frontier levels are ωB97M-V's in SMD. Atoms are numbered by their lines in that point's own structure, and angles are in degrees.", "free_energies": "A free energy adds to each method's energy the zero-point and thermal terms of a rigid rotor and harmonic oscillator, with Grimme's free-rotor entropy for soft modes, at 1 mol/L. Each state is the lowest arrangement that was found for it, with no symmetry number or entropy of conformers, so values are for one bond. Changes of conformer and of hydrogen bonds, the moves of protons away from an intermediate's centre or within the reactants' and products' complexes, and a metal's uptake of water are all taken to be fast.", "barriers_and_rates": "The barrier is the largest rise in free energy along the path, from the separate reactants, their complex, or any intermediate that is reached before that rise's top. B3LYP-D4, with estimated thermal terms, judges which minima off the path are so reached. But where such a minimum seemed deep enough to raise the barrier, and its way in lay within about 30 kJ/mol of that top, ωB97M-V at 25 °C settles it for all methods. Every method's barrier is along the path that is lowest by ωB97M-V, which needn't be its own lowest. Rates are Eyring's, with no tunnelling or recrossing. The continuum is that of pure water at 25 °C at every temperature, which is a rough stand-in for a hot or concentrated bath, and its own entropy is counted in the energy. Bringing molecules together costs a gas's entropy here, so a barrier from the separate reactants probably grows too fast with temperature, by roughly 15 kJ/mol in 100 K, and these rates give no reliable activation energy."}, "known_errors": "These calculations missed their check against measurements, in every method. On 31 measured rates of molecules in water, ωB97M-V's barriers are 13 kJ/mol (17%) off on average, which is over a hundredfold in rate. It orders 49 of 53 clearly different pairs of molecules' rates rightly, but its differences are about as far off as the measured ones are large. Against 19 etch rates of Si, Ge and their compounds, each taken as one site's barrier, it's 27 kJ/mol (30%) off, and orders only 16 of 21 clear pairs rightly, so it doesn't predict selectivities. Its 22 activation energies are 30 kJ/mol (51%) too low on average. No molecule tested an oxidation, fluoride's attack on Si, or any bond of Si or Ge but Si–O, and nothing tested HfO₂, ZrO₂, a low-k film or any III–V compound but AlN. For Si–Si and Si–H bonds, ωB97M-V's barriers are 4 kJ/mol (5%) off on average against five etch rates of silicon, in baths with no oxidant. In our oxidations by peroxides, ωB97M-V is on average 14 kJ/mol (about 12% of the barrier) above CCSD(T) at 100 highest saddles whose O–O is over 1.7 Å, by up to 49, but on average level with it at 292 shorter ones. So a barrier with a long O–O is probably too high, and its choice between two mechanisms with unlike O–O lengths is unreliable. The products' complex is the lowest oxidised form that was found, which may lie further steps beyond the last saddle. In our own tests, three new searches in place of the one, with an earlier and less thorough way of following them up, moved 102 barriers by 4 kJ/mol (6%) on average, 13 of them by over 10, and by at most 26. Converging and vibrating the structures again in a triple-zeta basis on every atom moved 21 smaller cases' barriers by 1.2 kJ/mol (1.4%) on average, and by at most 4. The forces leave out the grid's response. Adding it, on a finer grid, moved 34 structures' free energies by 0.3 kJ/mol on average (0.4% of a typical barrier), and by at most 3.", "separate_reactants": {"about": "The zero of every level is the cluster alone at 1 mol/L, and the etchant together with its waters at 1 mol/L, each in the continuum.", "cluster": {"centre": "Si2", "centre's_charge": 1.38, "centre's_neighbours": [{"atoms": "Si2–H5", "group": "H, which leaves", "length_ang": 1.476, "bond_order": 0.88, "charge": -0.18}, {"atoms": "Si2–F1", "group": "F", "length_ang": 1.622, "bond_order": 0.63, "charge": -0.59, "hydrogen_bonds_accepted": 0, "angle_from_the_leaving_atom": 106}, {"atoms": "Si2–F3", "group": "F", "length_ang": 1.622, "bond_order": 0.63, "charge": -0.59, "hydrogen_bonds_accepted": 0, "angle_from_the_leaving_atom": 106}, {"atoms": "Si2–Ge4", "group": "GeH₃", "length_ang": 2.385, "bond_order": 0.95, "charge": 0.19, "angle_from_the_leaving_atom": 119}], "highest_filled_eV": -10.286, "lowest_empty_eV": 1.073}, "etchant_with_its_waters": {"molecules": "C₂H₄O₃ + 3 H₂O", "highest_filled_eV": -11.032}}, "mechanism": "oxidation in several steps", "lowest_path_found": [{"point": "the reactants' complex", "molecules": "C₂H₄O₃ + GeSiH₄F₂ + 3 H₂O", "free_energy_at_25_C_kJ_per_mol": {"ωB97M-V": 23.0, "PBE0-D3(BJ)": 26.0, "r²SCAN-D4": 25.2, "LC-ωPBE-D3(BJ)": 24.1, "ωB97M-V in C-PCM": 30.5}, "energy_without_thermal_terms_by_ωB97M-V_kJ_per_mol": -31.9, "centre": "Si2", "centre's_charge": 1.35, "centre's_neighbours": [{"atoms": "Si2–H5", "group": "H, which leaves", "length_ang": 1.468, "bond_order": 0.88, "charge": -0.18}, {"atoms": "Si2–F1", "group": "F", "length_ang": 1.639, "bond_order": 0.59, "charge": -0.6, "hydrogen_bonds_accepted": 0, "angle_from_the_leaving_atom": 103}, {"atoms": "Si2–F3", "group": "F", "length_ang": 1.625, "bond_order": 0.62, "charge": -0.59, "hydrogen_bonds_accepted": 0, "angle_from_the_leaving_atom": 109}, {"atoms": "Si2–Ge4", "group": "GeH₃", "length_ang": 2.387, "bond_order": 0.95, "charge": 0.18, "angle_from_the_leaving_atom": 124}]}, {"point": "saddle 1", "what": "Between the two ends of its descents, Si2–O6 forms and H17 moves from O6 to O12.", "unstable_mode_per_cm": "395i", "that_mode_mostly_changes": ["O12–H17", "O6–H17"], "free_energy_at_25_C_kJ_per_mol": {"ωB97M-V": 31.8, "PBE0-D3(BJ)": 28.9, "r²SCAN-D4": 21.7, "LC-ωPBE-D3(BJ)": 30.6, "ωB97M-V in C-PCM": 38.7}, "energy_without_thermal_terms_by_ωB97M-V_kJ_per_mol": -19.8, "centre": "Si2", "centre's_charge": 1.34, "centre's_neighbours": [{"atoms": "Si2–H5", "group": "H, which leaves", "length_ang": 1.472, "bond_order": 0.87, "charge": -0.2}, {"atoms": "Si2–F1", "group": "F", "length_ang": 1.678, "bond_order": 0.53, "charge": -0.64, "hydrogen_bonds_accepted": 0, "angle_from_the_leaving_atom": 97}, {"atoms": "Si2–F3", "group": "F", "length_ang": 1.64, "bond_order": 0.6, "charge": -0.6, "hydrogen_bonds_accepted": 0, "angle_from_the_leaving_atom": 113}, {"atoms": "Si2–Ge4", "group": "GeH₃", "length_ang": 2.397, "bond_order": 0.91, "charge": 0.16, "angle_from_the_leaving_atom": 126}, {"atoms": "Si2–O6", "group": "OH(O)", "length_ang": 2.075, "bond_order": 0.3, "charge": -0.41, "hydrogen_bonds_accepted": 0, "angle_from_the_leaving_atom": 82}], "other_changing_bonds": [{"atoms": "O6–H17", "length_ang": 1.177, "bond_order": 0.45}, {"atoms": "O12–H17", "length_ang": 1.24, "bond_order": 0.39}]}, {"point": "intermediate 1", "what": "an adduct", "molecules": "GeSiC₂H₇O₃F₂⁻ + H₃O⁺ + 2 H₂O", "free_energy_at_25_C_kJ_per_mol": {"ωB97M-V": 31.2, "PBE0-D3(BJ)": 31.0, "r²SCAN-D4": 22.5, "LC-ωPBE-D3(BJ)": 31.5, "ωB97M-V in C-PCM": 47.6}, "energy_without_thermal_terms_by_ωB97M-V_kJ_per_mol": -27.0, "centre": "Si2", "centre's_charge": 1.34, "centre's_neighbours": [{"atoms": "Si2–H5", "group": "H, which leaves", "length_ang": 1.484, "bond_order": 0.84, "charge": -0.21}, {"atoms": "Si2–F1", "group": "F", "length_ang": 1.667, "bond_order": 0.56, "charge": -0.59, "hydrogen_bonds_accepted": 1, "angle_from_the_leaving_atom": 116}, {"atoms": "Si2–F3", "group": "F", "length_ang": 1.707, "bond_order": 0.49, "charge": -0.65, "hydrogen_bonds_accepted": 0, "angle_from_the_leaving_atom": 93}, {"atoms": "Si2–Ge4", "group": "GeH₃", "length_ang": 2.398, "bond_order": 0.91, "charge": 0.14, "angle_from_the_leaving_atom": 129}, {"atoms": "Si2–O6", "group": "O(O)", "length_ang": 1.879, "bond_order": 0.44, "charge": -0.49, "hydrogen_bonds_accepted": 1, "angle_from_the_leaving_atom": 81}], "imaginary_modes_counted_as_real_per_cm": ["46i"]}, {"point": "saddle 2", "what": "Between the two ends of its descents, H5–O6 forms, Si2–H5 breaks, O6–O7 breaks and H17 moves from O12 to O10.", "unstable_mode_per_cm": "552i", "that_mode_mostly_changes": ["H5–O6", "O6–O7"], "free_energy_at_25_C_kJ_per_mol": {"ωB97M-V": 75.5, "PBE0-D3(BJ)": 57.3, "r²SCAN-D4": 24.0, "LC-ωPBE-D3(BJ)": 89.5, "ωB97M-V in C-PCM": 90.1}, "energy_without_thermal_terms_by_ωB97M-V_kJ_per_mol": 20.0, "centre": "Si2", "centre's_charge": 1.43, "centre's_neighbours": [{"atoms": "Si2–H5", "group": "H, which leaves", "length_ang": 1.571, "bond_order": 0.59, "charge": -0.19}, {"atoms": "Si2–F1", "group": "F", "length_ang": 1.65, "bond_order": 0.57, "charge": -0.61, "hydrogen_bonds_accepted": 0, "angle_from_the_leaving_atom": 93}, {"atoms": "Si2–F3", "group": "F", "length_ang": 1.691, "bond_order": 0.5, "charge": -0.6, "hydrogen_bonds_accepted": 1, "angle_from_the_leaving_atom": 162}, {"atoms": "Si2–Ge4", "group": "GeH₃", "length_ang": 2.396, "bond_order": 0.88, "charge": 0.12, "angle_from_the_leaving_atom": 96}, {"atoms": "Si2–O6", "group": "O(O)", "length_ang": 1.701, "bond_order": 0.67, "charge": -0.54, "hydrogen_bonds_accepted": 0, "angle_from_the_leaving_atom": 67}], "other_changing_bonds": [{"atoms": "H5–O6", "length_ang": 1.798, "bond_order": 0.17}, {"atoms": "O6–O7", "length_ang": 1.658, "bond_order": 0.7}]}, {"point": "the products' complex", "molecules": "GeSiH₄OF₂ + C₂H₄O₂ + 3 H₂O", "free_energy_at_25_C_kJ_per_mol": {"ωB97M-V": -441.3, "PBE0-D3(BJ)": -435.8, "r²SCAN-D4": -437.3, "LC-ωPBE-D3(BJ)": -442.1, "ωB97M-V in C-PCM": -434.6}, "energy_without_thermal_terms_by_ωB97M-V_kJ_per_mol": -504.4, "centre": "Si2", "centre's_charge": 1.65, "centre's_neighbours": [{"atoms": "Si2–H5", "group": "H(O), which leaves", "length_ang": 2.313, "bond_order": 0, "charge": 0.39}, {"atoms": "Si2–F1", "group": "F", "length_ang": 1.619, "bond_order": 0.62, "charge": -0.59, "hydrogen_bonds_accepted": 0}, {"atoms": "Si2–F3", "group": "F", "length_ang": 1.618, "bond_order": 0.62, "charge": -0.59, "hydrogen_bonds_accepted": 0}, {"atoms": "Si2–Ge4", "group": "GeH₃", "length_ang": 2.381, "bond_order": 0.92, "charge": 0.16}, {"atoms": "Si2–O6", "group": "OH", "length_ang": 1.616, "bond_order": 0.82, "charge": -0.92, "hydrogen_bonds_accepted": 1}]}], "barrier": {"at_25_C_kJ_per_mol": {"ωB97M-V": 75.5, "PBE0-D3(BJ)": 57.3, "r²SCAN-D4": 25.2, "LC-ωPBE-D3(BJ)": 89.5, "ωB97M-V in C-PCM": 90.1}, "range_over_the_methods_kJ_per_mol": 64.9, "that_range_as_percent_of_ωB97M-V's_barrier": 86, "by_ωB97M-V_it_runs": "from the separate reactants to saddle 2", "its_parts_by_ωB97M-V_kJ_per_mol": {"energy_in_a_vacuum": 75.8, "the_continuum": -55.8, "zero_point_energy": 1.0, "thermal_enthalpy": -0.6, "minus_T_times_entropy": 55.2}, "the_same_rise_by_the_structures'_B3LYP-D4_kJ_per_mol": 59.0}, "rates": [{"celsius": 25, "barrier_by_ωB97M-V_kJ_per_mol": 75.5, "log10_of_the_rate_per_second_with_1_mol_per_L_of_etchant": {"ωB97M-V": -0.4, "PBE0-D3(BJ)": 2.8, "r²SCAN-D4": 8.4, "LC-ωPBE-D3(BJ)": -2.9, "ωB97M-V in C-PCM": -3.0}, "log10_of_the_dilute_rate_constant_from_the_separate_reactants_by_ωB97M-V_L_per_mol_s": -0.4}, {"celsius": 80, "barrier_by_ωB97M-V_kJ_per_mol": 86.0, "log10_of_the_rate_per_second_with_1_mol_per_L_of_etchant": {"ωB97M-V": 0.1, "PBE0-D3(BJ)": 2.8, "r²SCAN-D4": 7.8, "LC-ωPBE-D3(BJ)": -1.9, "ωB97M-V in C-PCM": -2.0}}], "net_reaction": {"about": "That bond's reaction with the neutral reagent, between separate molecules in the continuum with no explicit water, each at 1 mol/L but for water, which is pure. The path's own products may differ from these, as by taking up water. Against eight measured equilibria, ωB97M-V's net reactions are 28 kJ/mol (109%) too favourable for the four in which HF replaces a borate's OH, and 6 (47%) off on average for the rest.", "smiles": "CC(=O)OO + F[SiH](F)[GeH3] >> CC(=O)O + O[Si](F)(F)[GeH3]", "free_energy_at_25_C_kJ_per_mol": {"ωB97M-V": -455.9, "PBE0-D3(BJ)": -446.5, "r²SCAN-D4": -443.1, "LC-ωPBE-D3(BJ)": -457.2, "CCSD(T)": -464.3, "ωB97M-V in C-PCM": -451.6}, "energy_without_thermal_terms_by_ωB97M-V_kJ_per_mol": -464.6}, "starts_in_the_search": 7918, "series": ["Si–H, with F or GeH₃ on the centre, in which what changes is the number of GeH₃ groups on the centre", "Si(GeH₃)–H, with H or F on the centre, in which what changes is the number of F groups on the centre", "Si(GeH₃)F₂–H with each etchant"], "structures_ang": {"the separate cluster": ["F -2.198 0.396 0.421", "Si -0.675 0.909 0.205", "F -0.264 1.556 1.635", "Ge 0.748 -0.937 -0.296", "H -0.744 2.029 -0.755", "H 2.191 -0.422 -0.421", "H 0.292 -1.558 -1.626", "H 0.650 -1.973 0.837"], "the reactants' complex": ["F 1.322 3.565 1.421", "Si 0.152 2.546 0.894", "F -1.180 3.297 1.447", "Ge 0.543 0.499 2.058", "H 0.215 2.691 -0.566", "O -0.590 -0.132 -2.227", "O 0.756 0.265 -1.956", "C 1.535 -0.747 -1.516", "C 2.916 -0.247 -1.221", "O 1.141 -1.886 -1.366", "O -2.678 -1.153 1.116", "O -1.325 -2.930 -0.469", "O -1.783 1.003 -0.189", "H 1.921 0.568 2.744", "H 0.499 -0.711 1.121", "H -0.547 0.342 3.134", "H -1.082 0.314 -1.462", "H 3.115 0.719 -1.701", "H 2.996 -0.128 -0.128", "H 3.647 -1.001 -1.542", "H -2.190 -1.831 0.583", "H -2.277 -1.190 1.999", "H -1.872 -3.182 -1.229", "H -0.534 -2.500 -0.859", "H -2.172 0.256 0.347", "H -2.528 1.573 -0.434"], "saddle 1": ["F 1.075 2.039 -3.522", "Si 0.618 1.035 -2.257", "F -0.250 0.008 -3.196", "Ge -0.612 2.675 -1.014", "H 1.967 0.540 -1.940", "O 0.091 -0.191 -0.668", "O 0.765 -1.457 -0.720", "C 1.578 -1.658 0.343", "C 2.321 -2.950 0.193", "O 1.688 -0.876 1.264", "O -2.475 0.174 2.202", "O -2.177 -0.856 -0.165", "O 0.072 1.081 2.461", "H -1.892 2.111 -0.372", "H -1.003 3.849 -1.936", "H 0.277 3.236 0.117", "H -1.026 -0.498 -0.456", "H 2.324 -3.470 1.161", "H 1.888 -3.587 -0.588", "H 3.362 -2.708 -0.073", "H -2.629 -0.483 2.898", "H -1.554 0.516 2.358", "H -2.368 -0.479 0.759", "H -2.802 -0.431 -0.775", "H 0.617 0.454 1.939", "H 0.144 1.925 1.988"], "intermediate 1": ["F -1.884 -0.036 -1.631", "Si -0.542 -0.755 -2.310", "F -1.442 -1.213 -3.685", "Ge -0.174 -3.022 -1.623", "H 0.350 0.129 -3.100", "O 0.516 -0.062 -0.920", "O 0.108 -0.572 0.366", "C 1.152 -0.793 1.196", "C 0.662 -1.293 2.523", "O 2.307 -0.583 0.893", "O -2.051 2.672 -0.883", "O 0.453 2.447 -0.368", "O 0.935 2.561 2.163", "H -1.376 -3.549 -0.804", "H 1.087 -3.215 -0.753", "H -0.036 -3.954 -2.849", "H -2.622 2.826 -0.114", "H 0.778 -0.478 3.256", "H -0.391 -1.600 2.485", "H 1.297 -2.132 2.840", "H -2.199 1.738 -1.133", "H -0.544 2.638 -0.514", "H 0.559 1.465 -0.639", "H 0.645 2.497 0.637", "H 1.886 2.474 2.342", "H 0.526 1.810 2.624"], "saddle 2": ["F 0.807 3.964 0.258", "Si 0.677 2.469 -0.427", "F 0.725 1.702 1.080", "Ge -1.576 1.880 -0.993", "H 1.074 2.994 -1.853", "O 2.072 1.729 -1.057", "O 2.820 0.550 -0.164", "C 2.153 -0.572 -0.161", "C 2.744 -1.610 0.757", "O 1.119 -0.760 -0.811", "O -2.963 -1.781 -0.977", "O -0.792 -2.002 0.388", "O -0.744 -0.309 2.299", "H -2.419 1.347 0.187", "H -1.575 0.793 -2.093", "H -2.318 3.103 -1.583", "H -0.026 -1.635 -0.169", "H 2.126 -1.628 1.670", "H 3.780 -1.375 1.032", "H 2.681 -2.596 0.277", "H -0.259 0.446 1.906", "H -1.650 -1.919 -0.165", "H -0.853 -1.350 1.186", "H -2.908 -0.977 -1.522", "H -3.082 -2.508 -1.610", "H -1.613 0.045 2.545"], "the products' complex": ["F -0.841 2.354 0.738", "Si -2.004 1.228 0.774", "F -3.147 1.957 1.657", "Ge -2.786 0.776 -1.429", "H -1.183 -0.887 1.222", "O -1.482 -0.018 1.661", "O 0.465 -0.258 -1.280", "C 1.276 0.667 -1.313", "C 1.527 1.484 -2.547", "O 1.974 1.052 -0.264", "O 1.430 0.026 2.064", "O 1.645 -2.756 2.104", "O -0.544 -2.118 0.464", "H -1.942 1.566 -2.440", "H -4.258 1.215 -1.530", "H -2.678 -0.730 -1.707", "H 0.463 0.118 2.155", "H 1.200 0.938 -3.441", "H 2.585 1.766 -2.624", "H 0.936 2.412 -2.462", "H 1.584 -0.945 2.116", "H 1.729 0.560 0.595", "H 2.406 -3.181 1.676", "H 1.547 -3.208 2.957", "H -0.072 -1.554 -0.191", "H 0.169 -2.462 1.045"]}, "run_times": ["search by a learned potential (OrbMol-v2) plus a model of solvation (26 atoms): 612 s on 32 vCPUs (Intel Xeon).", "convergence of saddles, with the descents to their ends, by B3LYP-D4 in C-PCM water, in PySCF, 2 runs (26 atoms): 747 to 1,096 s each on 8 vCPUs (AMD EPYC).", "relaxation of the lowest candidates by B3LYP-D4 in C-PCM water, in PySCF, 3 runs (26 atoms): 527 to 558 s each on 8 vCPUs (AMD EPYC).", "vibrations by B3LYP-D4 in C-PCM water, in PySCF, 6 runs (18 to 26 atoms): 214 to 1,301 s each on 16 vCPUs (AMD EPYC, Intel Xeon).", "search by a learned potential (OrbMol-v2) plus a model of solvation, 4 runs (8 to 9 atoms): 22 to 279 s each on 4 vCPUs (AMD EPYC).", "relaxation of the lowest candidates by B3LYP-D4 in C-PCM water, in PySCF, 5 runs (8 to 18 atoms): 19 to 246 s each on 4 vCPUs (AMD EPYC, Intel Xeon).", "vibrations by B3LYP-D4 in C-PCM water, in PySCF, 4 runs (8 to 9 atoms): 50 to 112 s each on 4 vCPUs (AMD EPYC).", "search by a learned potential (OrbMol-v2) plus a model of solvation (18 atoms): 634 s on 16 vCPUs (AMD EPYC).", "def2-TZVPD single points in PySCF, in four functionals in SMD water, and in ωB97M-V also in C-PCM and a vacuum, 5 runs (26 atoms): 524 to 802 s each on 8 vCPUs (AMD EPYC).", "def2-TZVPD single points in PySCF, in four functionals in SMD water, and in ωB97M-V also in C-PCM and a vacuum, 5 runs (8 to 18 atoms): 44 to 325 s each on 4 vCPUs (AMD EPYC)."]}